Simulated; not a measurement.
{"fragment": "CH3CH2O", "formula": "C2H5O", "covered_by": "hfac*, 3 in the cell, or 1.9 a nm²", "abbreviations": {"hfac": "hexafluoroacetylacetonate, C5HO2F6"}, "face": "Ir(111)", "about": "Part of a network of reactions for the thermal atomic layer deposition of Ir on itself. The slab was cut from the crystal at rev-vdW-DF2's lattice (a = 3.859 Å), and is 11.1 Å thick, with its lowest 67% of atoms held. In rev-vdW-DF2's tests of this slab with Cl, CO and an adatom, a finer k-mesh than the energies' moved an energy of adsorption by up to 0.02 eV (1.0%), a wider cell (where the site was the same) by 0.05 eV (2.3%), and more held layers by 0.06 eV (2.9%), where the percentages are of those energies' mean size.", "method": "Plane-wave PAW DFT in our DFT code. rev-vdW-DF2 made the structures and vibrations, from starts that learned potentials proposed, and r²SCAN+rVV10, optB88-vdW and RPBE are single points on those structures. optB88-vdW is close kin to rev-vdW-DF2, so their agreement shows little. RPBE has no dispersion, so it binds large fragments too weakly, to the slab and to each other. A star marks what is adsorbed. Energies are electronic, with no zero-point energy unless they say so. PET-MAD ran with D3 dispersion. The slab is Ir150, with its lowest 100 atoms held, in a cell of 1.61 nm² by 30 Å, with a dipole correction. Its k-mesh is 2×2 shifted for structures and 3×3 shifted for energies, which are extrapolated from a Gaussian smearing of 0.2 eV. Each energy had a search for lower electronic states. rev-vdW-DF2's also tested for a magnet, and the other methods have spin only where it found one. In a bond or a structure the slab's atoms are marked (s) and the layer's (l), and z is from the slab's highest atom under the layer alone. Atoms count as bonded within 1.22 times the sum of their covalent radii plus 0.1 Å, and hollows of different stacking aren't told apart. Wavenumbers are with the slab held still, so by the reduced mass the stretch of a bond to one of its atoms is too low, by up to about half where that atom is much the lighter. The layer is held still too, so the stretch of a heavy atom's bond to one of its light atoms can be several times too low. The layer's copies are spectators, and whatever the equation names is added to them. Every structure has that same count, which stay whole on the slab but are arranged anew, and its energy is taken against the layer alone, as its own search arranged it, which needn't be the lowest way. What is added can squeeze the spectators into the rest of a small cell, which can cost more than on a wide face at this coverage. Only a metal atom that is added, bare or in a complex, may bond to spectators, and not if one of its ligands is their like. Any other bond to one counts as another species, and so as another step. Whether such a layer would form, or last at a process's temperature, isn't tested here.", "the_layer_alone_in_rev-vdW-DF2": {"copies_by_their_bonds": {"C to 1 Ir (×2); O to 1 Ir (×2)": 3}}, "known_errors": ["Against 9 binding energies of H, O and small molecules on Ru, Rh and Ir, derived from measurements, the mean absolute error was 0.33 eV (29% of the mean size) in rev-vdW-DF2, 0.49 (43%) in r²SCAN+rVV10, 0.33 (29%) in optB88-vdW and 0.29 (25%) in RPBE. In rev-vdW-DF2, all of them were too strong. RPBE's error is mostly that of NH₃ and two alkanes, which it binds too weakly or not at all. In rev-vdW-DF2, 7 differences between them of over 0.2 eV (0.61 on average) were 25% off, and 100% had the right sign. So rev-vdW-DF2 missed our pass mark (0.2 eV and 25%, with differences under 50% off and 85% right in sign). Trends between faces are barely tested. No measured case had a halogen, a precursor or a large ligand, or was on Mo or a compound.", "That check is of clean faces. Among spectators only two values were checked, water's binding among O on Ru and CO's barrier to burning among O on Rh (with 0.44 of a layer, against the measured 0.5), and the mean absolute error was 0.18 eV (20% of the mean size) in rev-vdW-DF2, 0.33 (37%) in r²SCAN+rVV10, 0.18 (21%) in optB88-vdW and 0.27 (30%) in RPBE. These are too few for a pass.", "A lower arrangement may exist. A fragment that is no step's reactant has seldom had such a start.", "Of 161 random states and tops on covered faces, a search twice as long from another seed found one lower by over 0.1 eV for 29 (18%), by 1.12 eV at most, and only a higher one for 25. It found one for 1 of the 2 that had none.", "In 14 random cases with no spin in the narrower cells, VASP's r²SCAN+rVV10 gave the saddles' heights over their two ends within 0.008 eV of this program's on average (1.0% of their mean size), and 0.04 eV at worst."], "search": "The learned potential PET-MAD relaxed 73 starts, and then 32 changes to the lowest. Some were set aside, as it broke up (4 starts); it bonded to a spectator (3 starts). Another learned potential relaxed the lowest again. DFT relaxed 4 of the proposed structures.", "reaction": "2 CH4(g) + H2O(g) → CH3CH2O* + 2.5 H2(g)", "its_energy_eV": {"covered": {"rev-vdW-DF2": 1.56, "r²SCAN+rVV10": 1.55, "optB88-vdW": 1.42, "RPBE": 3.0, "range": "1.58 eV, 84% of their mean size (0.14 eV without RPBE)", "signs": "agree"}, "clean": {"rev-vdW-DF2": 1.48, "r²SCAN+rVV10": 1.48, "optB88-vdW": 1.4, "RPBE": 2.64}}, "rise_from_the_clean_face_eV": {"rev-vdW-DF2": 0.08, "r²SCAN+rVV10": 0.06, "optB88-vdW": 0.02, "RPBE": 0.36, "range": "0.34 eV, 262% of their mean size (0.06 eV without RPBE)", "signs": "too near zero to tell"}, "in_rev-vdW-DF2": {"bonded": "O to 2 Ir", "bonded_on_the_clean_face": "O to 3 Ir", "bonds_to_the_slab_Å": {"O8–Ir(s)": [2.12, 2.19]}, "own_bonds_Å": {"C1–H2": 1.1, "C1–H3": 1.1, "C1–H4": 1.1, "C1–C5": 1.51, "C5–H6": 1.14, "C5–H7": 1.1, "C5–O8": 1.44}, "bader_charge_e": -0.27, "bader_charges_e": {"C1": 0.04, "H2": 0.03, "H3": 0.03, "H4": 0.03, "C5": 0.45, "H6": -0.01, "H7": 0.06, "O8": -0.9}, "work_function_eV": {"the_layer_alone": 6.14, "with_it": 5.87}, "wavenumbers_cm-1": "78 131 169 227 250 278 338 506 779 838 982 1059 1094 1238 1305 1352 1364 1424 1438 2468 2964 2989 3030 3054", "to_the_nearest_spectators_Å": ["H2–F(l) 2.34", "H6–F(l) 2.42", "H7–F(l) 2.46"], "structure_Å": "C1 0.00 0.00 3.69; H2 1.04 -0.13 3.37; H3 -0.25 -0.79 4.42; H4 -0.10 0.98 4.19; C5 -0.95 -0.09 2.53; H6 -0.77 -1.05 1.95; H7 -2.01 -0.12 2.85; O8 -0.82 1.03 1.64; Ir(s) 0.60 1.02 -0.04; Ir(s) -2.08 1.03 -0.07; F(l) 2.40 1.75 3.04; F(l) -0.96 -3.19 3.06; F(l) -4.42 0.07 3.30"}, "notes": ["Some of the clean face's values are from a cell of another width."], "run_times": ["a search for a fragment's layers with the learned potential PET-MAD (234 atoms): 5,997 s on 16 vCPUs (AMD EPYC).", "anneals by molecular dynamics, and relaxations with a learned potential, and not DFT (192 atoms): 169 s on one shared H100.", "relaxations with a learned potential, and not DFT, 2 runs (192 to 200 atoms): 2 to 3 s each on one shared H100.", "rev-vdW-DF2 relaxation of a slab in our DFT code, 8 runs (192 to 200 atoms): 476 to 1,046 s each on 16 vCPUs (AMD EPYC, Intel Xeon).", "a run of our DFT code that needed more memory, 4 runs (192 to 200 atoms): 296 to 549 s each on 16 vCPUs (AMD EPYC, Intel Xeon).", "a run of our DFT code that needed more memory (192 atoms): 1,212 s on 32 vCPUs (AMD EPYC).", "rev-vdW-DF2 single point on a slab in our DFT code, with a search for lower electronic states (192 atoms): 1,584 s on 60 vCPUs (Intel Xeon).", "a search for a fragment's poses with the learned potential PET-MAD (158 atoms): 1,256 s on 16 vCPUs (AMD EPYC).", "a search for a fragment's poses among spectators with the learned potential PET-MAD (200 atoms): 1,341 s on 16 vCPUs (Intel Xeon).", "rev-vdW-DF2 single point on a slab in our DFT code, with a search for lower electronic states, 3 runs (192 to 200 atoms): 780 to 1,171 s each on 32 vCPUs (AMD EPYC).", "r²SCAN+rVV10 single point on a slab in our DFT code, with a search for lower electronic states, 2 runs (192 to 200 atoms): 1,039 to 1,165 s each on 16 vCPUs (AMD EPYC, Intel Xeon).", "optB88-vdW single point on a slab in our DFT code, with a search for lower electronic states, 2 runs (192 to 200 atoms): 345 to 357 s each on 16 vCPUs (AMD EPYC, Intel Xeon).", "RPBE single point on a slab in our DFT code, with a search for lower electronic states, 2 runs (192 to 200 atoms): 304 to 454 s each on 16 vCPUs (AMD EPYC, Intel Xeon).", "rev-vdW-DF2 single point on a slab in our DFT code, with a search for lower electronic states (192 atoms): 203 s on 16 vCPUs (AMD EPYC).", "rev-vdW-DF2 force constants of an adsorbate by finite differences in our DFT code, 2 runs (200 atoms): 1,834 to 3,296 s each on 16 vCPUs (Intel Xeon)."]}